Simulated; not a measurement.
{"formula": "La5Ru2Sn", "space_group": "I4/mcm", "property": "Mössbauer parameters", "of": {"nucleus": "119Sn"}, "method": {"name": "r²SCAN", "program": "dft", "known_error": "In our tests its isomer shifts missed 27 measured ones by 0.12 mm/s on average, and its splittings were typically a quarter off, and too large for tin(II)."}, "notes": ["The parameters are for atoms at rest. Velocities are for the γ ray of 23.87 keV. The splitting has the sign of eQVzz, for the excited level's tabulated quadrupole moment Q of −132 mb (Stone, IAEA, INDC(NDS)-0833, 2021).", "The isomer shift is against CaSnO₃ or SnO₂, from the density at the nucleus by a straight line that is fitted to the measured shifts of 27 sites. How well it ranks similar crystals hasn't been tested.", "Spin–orbit coupling is left out, which can move the gradients at and beside Sn. In our tests it moved some heavy elements' by next to nothing, and Bi's in Bi₂Se₃ by over half."], "values": {"sites": {"Sn": {"isomer_shift_mm_per_s": 1.85, "quadrupole_splitting_mm_per_s": 0.28, "Vzz_1e21_V_per_m2": -3.42, "asymmetry": 0, "Vzz_axis": "along c (towards a neighbouring La)"}}}, "structure": {"cell": {"a": 8.04, "c": 14.301}, "sites": [["La", "4c", 0, 0, 0], ["La", "16l", 0.162, 0.662, 0.1305], ["Ru", "8h", 0.3509, 0.8509, 0], ["Sn", "4a", 0, 0, 0.25]], "relaxed_in": "r²SCAN", "starting_structure": "a calculated one from the Alexandria database"}, "ground_state": {"method": "r²SCAN", "program": "dft", "energy_above_hull_meV_per_atom": 30, "magnetic_order": "none"}, "notes_on_the_results": {"notes": ["By Löwdin's projections, Sn's valence shell holds 1.39 s and 3.19 p electrons, of which the p orbital along the axis of Vzz holds 1.07 electrons, and the two across it 1.06 each on average. These counts move charge from anions to cations, so they compare only between sites with like neighbours, and to about 0.03 electron. In our tests an imbalance of under 0.2 electron followed the gradient poorly. In a few test crystals an s electron was worth about +3.6 mm/s of shift, and a p electron −0.4."]}, "run_times": {"this_property": ["r²SCAN single point with electric field gradients (16 atoms, 432 k-points): 21 s on 16 vCPUs (AMD EPYC).", "r²SCAN single point with electric field gradients (16 atoms, 200 k-points): 33 s on 4 vCPUs (AMD EPYC).", "r²SCAN single point (16 atoms, 200 k-points): 50 s on 4 vCPUs (AMD EPYC).", "Together these used 11 vCPU-minutes."]}}